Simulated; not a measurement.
{"material": "amorphous Hf₈₂La₉Sc₉ oxide", "family": "amorphous high-κ oxides", "design": {"base": "Hf", "second": "Sc", "second_percent": 9, "third": "La", "third_percent": 9, "fourth": null, "fourth_percent": 0, "nitrogen": 0}, "nominal_atomic_percent": {"Hf": 28.18, "La": 3.09, "O": 65.64, "Sc": 3.09}, "method": "One cell of this glass, which learned potentials quenched from the melt and DFT then relaxed. One cell's values scatter about the glass's. Springs kept the hot anions from pairing. So fast a quench leaves more disorder than a real glass has, and the composition may really crystallise or unmix. VASP then calculated the cells in r²SCAN+rVV10 at one k-point, without spin. A cell counts as relaxed if no force is over 0.15 eV/Å. A learned potential proposes how the ions follow a strain or a field, and directions in which it slides are pinned. That can leave one cell's modulus a fifth too high. The moduli are Voigt's averages, an upper bound. Neighbours are counted within 1.32 times the cation's usual distance to its three nearest anions, and their means are over the cations. The mean bond length averages each kind of bond's median. The formation energy is from the elements' crystals and molecules, whose runs had their own cutoff and k-meshes, with no correction. The electrons' responses are plain r²SCAN's. The spectrum is of independent electrons on a finer mesh, with the empty bands raised by HSE06's shift. Tauc's line is fitted where α is 30,000 to 200,000 per cm, and no gap is given where it ends well below the cells' lowest transitions. The index is at 633 nm, from ε∞ in a finite field, with that spectrum's dispersion.", "check_against_measurements": {"summary": "Against measurements on dense films and bulk glasses of oxides and oxynitrides, this method's mean error, and its root-mean-square error in a change, were: density 1% low and 5% (45 cases); Young's modulus 18% low and 21% (29 cases); index 1% high and 3% (34 cases); dielectric constant κ 3% low and 37% (76 cases); Tauc gap 13% low and 23% (31 cases, and 1 with no value). Over amorphous materials of all sorts, they were 1% high and 2% for 50 bond lengths, and 1% high and 13% for 53 coordination numbers. No formation energy or thermal conductivity was compared.", "properties": {"density": {"bar": "met", "least_change_taken_as_resolved": "12%"}, "Young's modulus": {"bar": "missed, with an error in a change of 21% (23% among films), against a bar of 11% and 64% for predicting no change", "least_change_taken_as_resolved": "26%"}, "refractive index": {"bar": "missed, with an error in a change of 4.1% among films, against a bar of 3.5% and 19% for predicting no change", "least_change_taken_as_resolved": "7%"}, "dielectric constant κ": {"bar": "missed, with an error in a change of 37% (45% among films), against a bar of 15% and 90% for predicting no change", "least_change_taken_as_resolved": "57%"}, "Tauc gap": {"bar": "missed, with an error in a change of 23%, against a bar of 9% and 39% for predicting no change", "least_change_taken_as_resolved": "26%"}, "mean bond length": {"bar": "missed, with an error in a change of 2.7% among films, against a bar of 2% and 22% for predicting no change", "least_change_taken_as_resolved": "4%"}, "mean coordination number": {"bar": "missed, with an error in a change of 13% (15% among films), against a bar of 10% and 69% for predicting no change", "least_change_taken_as_resolved": "17%"}}}, "atoms_in_the_cell": {"Hf": 28, "La": 3, "O": 65, "Sc": 3}, "density_g_per_cm3": 8.846, "youngs_modulus_gpa": 152.179, "mean_coordination": 6.471, "mean_bond_length_angstrom": 2.136, "formation_energy_ev_per_atom": -3.759, "bulk_modulus_gpa": 141.519, "shear_modulus_gpa": 57.61, "failures": [], "structure_from_the_learned_potential": {"cubic_cell_side_angstrom": 10.75, "positions_angstrom": {"Hf": [[10.661, 7.092, 2.68], [1.57, 5.552, 8.46], [7.561, 0.89, 3.674], [3.78, 3.704, 5.374], [1.109, 1.821, 4.432], [8.258, 5.628, 7.668], [8.003, 7.705, 4.479], [9.906, 3.61, 2.314], [4.308, 0.075, 10.685], [2.381, 8.153, 10.572], [9.509, 3.45, 9.63], [9.306, 2.356, 6.465], [9.568, 7.414, 10.046], [10.634, 0.177, 9.242], [0.382, 9.773, 5.569], [7.14, 8.805, 1.646], [4.092, 4.659, 10.482], [5.547, 8.343, 7.954], [2.826, 10.127, 7.787], [7.646, 5.577, 1.022], [5.202, 9.73, 4.851], [7.524, 1.554, 0.612], [8.339, 9.543, 7.237], [2.235, 2.478, 7.745], [2.681, 7.198, 5.561], [0.18, 5.022, 5.118], [1.89, 2.656, 0.734], [7.08, 4.312, 4.652]], "La": [[10.519, 10.567, 1.722], [5.977, 1.922, 7.804], [4.418, 5.995, 2.77]], "O": [[6.815, 7.012, 2.754], [7.649, 7.532, 0.204], [0.885, 2.196, 2.438], [8.089, 10.582, 1.567], [1.529, 9.611, 9.221], [10.55, 4.751, 8.457], [8.133, 4.635, 2.906], [0.061, 3.649, 0.469], [9.233, 9.075, 5.38], [0.959, 1.025, 10.718], [4.138, 7.097, 6.954], [5.258, 3.952, 3.845], [10.284, 9.994, 7.491], [3.333, 1.017, 8.934], [9.044, 7.456, 8.033], [0.856, 8.375, 1.406], [8.049, 0.784, 7.024], [10.194, 0.887, 5.332], [8.48, 5.426, 9.724], [2.917, 5.407, 4.625], [9.117, 8.422, 2.721], [9.231, 4.503, 6.149], [1.761, 0.649, 6.588], [5.784, 0.913, 4.732], [9.726, 6.599, 4.518], [9.679, 6.21, 1.107], [0.83, 7.008, 9.718], [0.465, 5.129, 3.073], [7.331, 6.09, 5.573], [3.703, 1.639, 1.098], [10.302, 3.195, 4.374], [1.127, 6.194, 6.575], [3.269, 7.412, 1.493], [6.411, 1.773, 2.344], [3.33, 6.254, 9.569], [3.917, 2.178, 6.708], [6.748, 8.634, 6.109], [1.141, 10.533, 3.774], [6.45, 6.502, 8.185], [4.066, 9.044, 9.305], [5.184, 3.845, 9.067], [6.015, 1.236, 10.132], [5.689, 4.102, 6.32], [3.939, 10.451, 3.439], [9.738, 9.409, 10.262], [4.067, 8.035, 4.241], [10.715, 2.088, 8.149], [3.071, 4.251, 1.371], [3.045, 2.379, 4.066], [3.05, 4.509, 7.324], [7.806, 2.484, 5.004], [1.913, 8.819, 6.511], [6.964, 9.481, 8.663], [5.665, 5.302, 0.792], [4.617, 9.895, 6.805], [6.937, 9.561, 3.713], [1.424, 3.278, 5.95], [8.109, 3.352, 8.047], [2.788, 9.882, 0.879], [8.171, 3.528, 0.584], [2.253, 3.627, 9.565], [1.321, 7.926, 4.091], [9.081, 1.391, 10.077], [5.54, 9.685, 0.997], [9.04, 1.787, 2.51]], "Sc": [[2.668, 9.023, 2.767], [4.506, 1.568, 3.022], [4.918, 5.31, 7.691]]}}, "structure_relaxed_by_dft": {"cubic_cell_side_angstrom": 10.734, "positions_angstrom": {"Hf": [[10.645, 7.085, 2.677], [1.554, 5.553, 8.449], [7.563, 0.878, 3.669], [3.776, 3.694, 5.362], [1.106, 1.818, 4.421], [8.239, 5.605, 7.663], [7.986, 7.686, 4.473], [9.891, 3.62, 2.314], [4.302, 0.09, 10.656], [2.384, 8.142, 10.55], [9.494, 3.436, 9.618], [9.29, 2.342, 6.452], [9.544, 7.4, 10.03], [10.627, 0.174, 9.216], [0.381, 9.749, 5.557], [7.133, 8.79, 1.646], [4.078, 4.659, 10.473], [5.545, 8.328, 7.942], [2.828, 10.116, 7.767], [7.633, 5.563, 1.024], [5.197, 9.728, 4.847], [7.518, 1.546, 0.614], [8.331, 9.509, 7.227], [2.225, 2.481, 7.737], [2.68, 7.198, 5.543], [0.17, 5.012, 5.12], [1.883, 2.661, 0.735], [7.087, 4.3, 4.666]], "La": [[10.512, 10.56, 1.704], [5.962, 1.906, 7.782], [4.425, 5.984, 2.77]], "O": [[6.809, 6.993, 2.755], [7.648, 7.517, 0.205], [0.874, 2.194, 2.428], [8.086, 10.564, 1.576], [1.531, 9.595, 9.206], [10.518, 4.745, 8.421], [8.116, 4.624, 2.911], [0.054, 3.645, 0.464], [9.214, 9.063, 5.363], [0.971, 1.026, 10.693], [4.121, 7.092, 6.953], [5.26, 3.929, 3.842], [10.278, 9.963, 7.471], [3.326, 1.029, 8.921], [9.03, 7.442, 8.022], [0.858, 8.367, 1.404], [8.042, 0.771, 7.014], [10.176, 0.877, 5.318], [8.473, 5.41, 9.716], [2.929, 5.402, 4.624], [9.101, 8.407, 2.708], [9.187, 4.489, 6.122], [1.746, 0.654, 6.587], [5.789, 0.914, 4.735], [9.705, 6.583, 4.511], [9.662, 6.179, 1.119], [0.824, 6.998, 9.712], [0.467, 5.12, 3.084], [7.316, 6.089, 5.579], [3.7, 1.649, 1.093], [10.279, 3.184, 4.372], [1.131, 6.188, 6.561], [3.26, 7.399, 1.49], [6.407, 1.755, 2.335], [3.332, 6.253, 9.541], [3.903, 2.164, 6.683], [6.732, 8.619, 6.105], [1.146, 10.517, 3.767], [6.435, 6.486, 8.181], [4.057, 9.038, 9.292], [5.153, 3.831, 9.053], [6.012, 1.226, 10.106], [5.69, 4.098, 6.318], [3.937, 10.456, 3.434], [9.724, 9.397, 10.238], [4.069, 8.034, 4.234], [10.695, 2.092, 8.138], [3.064, 4.25, 1.384], [3.034, 2.372, 4.058], [3.036, 4.491, 7.315], [7.796, 2.47, 4.998], [1.919, 8.815, 6.498], [6.961, 9.46, 8.663], [5.651, 5.312, 0.787], [4.628, 9.903, 6.806], [6.921, 9.542, 3.706], [1.423, 3.276, 5.93], [8.098, 3.348, 8.035], [2.789, 9.873, 0.879], [8.15, 3.52, 0.584], [2.234, 3.637, 9.556], [1.314, 7.913, 4.089], [9.085, 1.379, 10.074], [5.536, 9.684, 0.995], [9.025, 1.792, 2.502]], "Sc": [[2.678, 9.026, 2.756], [4.506, 1.587, 3.01], [4.893, 5.304, 7.68]]}}, "run_times": ["melt and quench on the learned potential PET-MAD-S 1.6 (with VASP's single points, to correct its pressure), 6 runs (99 atoms): 7,396 to 13,475 s each on 4 vCPUs (AMD EPYC).", "r²SCAN+rVV10 relaxation in VASP, 6 runs (99 atoms): 337 to 2,675 s each on 16 vCPUs (AMD EPYC, Intel Xeon).", "r²SCAN response to a field in VASP, 4 runs (99 atoms): 1,622 to 4,095 s each on 16 vCPUs (AMD EPYC, Intel Xeon).", "r²SCAN+rVV10 force constants in VASP, 4 runs (99 atoms): 887 to 1,207 s each on 16 vCPUs (AMD EPYC).", "r²SCAN+rVV10 elastic constants in VASP, 6 runs (99 atoms): 1,161 to 3,450 s each on 16 vCPUs (AMD EPYC, Intel Xeon).", "HSE06 levels in VASP, 4 runs (99 atoms): 214 to 532 s each on 16 vCPUs (AMD EPYC, Intel Xeon).", "r²SCAN optical spectrum in VASP, 4 runs (99 atoms): 625 to 969 s each on 16 vCPUs (AMD EPYC, Intel Xeon)."]}